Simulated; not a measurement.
{"formula": "YbFe(OH)2Cl2", "space_group": "Cm", "property": "band gap", "method": {"name": "HSE06, without phonons or spin–orbit coupling", "program": "dft", "known_error": "In our tests on 44 magnetic insulators of 3d metals, HSE06 missed the measured gap, mostly an edge of absorption, by 0.7 eV on average, and was usually too wide."}, "notes": ["The least direct gap is taken within one spin.", "HSE06's band edges were sought on its k-mesh, at points where the ground state's bands lie at or near their edges, and where its own levels pointed to a narrower gap. So a place that symmetry doesn't fix is usually taken from those bands, and is only rough.", "HSE06 can hold up moments and open a false gap in a compound that is really a metal, as many with one d electron or a mixed valence are.", "HSE06 with spin–orbit coupling isn't set up here for magnets.", "Spin–orbit coupling, which is left out, may change this gap.", "Coordinates of k are in the reciprocal axes of the conventional cell.", "The remaining notes are on the crystal's structure and ground state.", "r²SCAN binds trivalent Yb too weakly, by about 0.6 eV for each Yb atom beyond its usual error, and divalent YbCl₂ by 0.4, in our tests against measurement.", "r²SCAN+U+rVV10 can choose the wrong magnetic order, or give one to a crystal that really has none.", "With a U, an order of the d orbitals can distort a crystal far more than it really does."], "caution": "The crystal's structure or ground state is in some doubt; see the notes after the results.", "structure": {"cell": {"a": 6.296, "b": 3.603, "c": 10.058, "beta": 90.37}, "sites": [["Yb", "2a", 0, 0, 0], ["Fe", "2a", 0.3328, 0, 0.5132], ["O", "2a", 0.667, 0, 0.9138], ["O", "2a", 0.6762, 0, 0.4436], ["H", "2a", 0.6673, 0, 0.8174], ["H", "2a", 0.6763, 0, 0.3473], ["Cl", "2a", 0.3345, 0, 0.1793], ["Cl", "2a", 0.9947, 0, 0.6698]], "relaxed_in": "r²SCAN+U+rVV10 (U = 2.5 eV on Fe)", "starting_structure": "a calculated one from the Open Quantum Materials Database"}, "values": {"band_gap_eV": 1.18, "gap_type": "indirect", "valence_top_at": "near k = (0.69, 0.21, −0.1)", "conduction_bottom_at": "zone-boundary point k = (1, 0, 0)", "least_direct_gap_eV": 1.24, "least_direct_gap_at": "near k = (1, 0.06, 0)", "band_gap_with_spin_orbit_eV": null, "sizes_of_the_largest_moments_within_atomic_spheres_μB": {"Fe": 3.53}}, "ground_state": {"method": "r²SCAN+U+rVV10", "program": "dft", "energy_above_hull_meV_per_atom": 105, "band_gap_eV": 0.0, "band_gap_with_spin_orbit_eV": 0.0, "magnetic_order": "ferromagnetic", "kind_of_order_is_decided_in_this_method": false}, "notes_on_the_results": {"notes": ["Both edges belong to the minority spin.", "The structure was relaxed as a metal's, since r²SCAN+U+rVV10 leaves it no gap.", "The remaining notes are on the crystal's structure and ground state.", "The crystal's relaxation began in space group P3m1 with 8 atoms in the primitive cell, and didn't keep that symmetry.", "The crystal's relaxation began from a learned potential's guess, far from the starting structure, from which it couldn't be completed.", "The lowest calculated mixture of competing phases rests on the fitted energy of Fe, with which that metal's compounds are usually off by 0.1 eV for each of its atoms, and seldom by over 0.3. Alloys and other metal-rich compounds of Fe are left out in r²SCAN+U+rVV10, and one of them might lower the mixture.", "The magnetic order is undecided, since the lowest states are too close to rank with confidence.", "r²SCAN puts ytterbium's filled 4f states too high, which often closes a gap, and then makes its magnetic order unreliable. In that functional the crystal's electrons nearly fill whole bands, so the real one may well be a semiconductor.", "Spin–orbit coupling takes the ground state's density of states at the Fermi level from 0.60 to 0.93 per eV per atom. So large a change may come from a sharp peak, and is then unreliable."]}, "run_times": {"this_property": ["HSE06 single point with band energies, 3 runs (8 atoms, 144 k-points, spin-polarised): from 15 min (bands at 15 k-points) to 24 min (bands at 6 k-points) on 16 vCPUs (Intel Xeon), summing to 61 min."]}}